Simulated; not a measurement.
{"formula": "AgMnF4", "space_group": "I4_1md", "property": "band gap", "method": {"name": "HSE06, without phonons or spin–orbit coupling", "program": "dft", "known_error": "In our tests on 44 magnetic insulators of 3d metals, HSE06 missed the measured gap, mostly an edge of absorption, by 0.7 eV on average, and was usually too wide."}, "notes": ["The least direct gap is taken within one spin.", "Excitations within a partly filled d shell can absorb light far below this gap.", "Coordinates of k are in the reciprocal axes of the conventional cell.", "The remaining notes are on the crystal's structure and ground state.", "r²SCAN+U can choose the wrong magnetic order, or give one to a crystal that really has none."], "values": {"band_gap_eV": 2.69, "gap_type": "indirect", "valence_top_at": "Γ", "conduction_bottom_at": "zone-boundary point k = (0.5, 0, 0.5)", "least_direct_gap_eV": 2.77, "least_direct_gap_at": "Γ", "sizes_of_the_largest_moments_within_atomic_spheres_μB": {"Mn": 3.3}}, "structure": {"cell": {"a": 7.031, "c": 6.934}, "sites": [["Ag", "4a", 0, 0, 0], ["Mn", "4a", 0, 0, 0.5019], ["F", "8b", 0, 0.317, 0.5524], ["F", "8b", 0, 0.3175, 0.9414]], "relaxed_in": "r²SCAN+U (U = 1.7 eV on Mn)", "starting_structure": "a calculated one from the Open Quantum Materials Database"}, "ground_state": {"method": "r²SCAN+U", "program": "dft", "energy_above_hull_meV_per_atom": 40, "band_gap_eV": 1.08, "magnetic_order": "ferromagnetic"}, "notes_on_the_results": {"notes": ["Both edges belong to the majority spin.", "The remaining notes are on the crystal's structure and ground state.", "The crystal lies 40 meV per atom above another structure of this formula, one from our own calculations in space group P2_1/c."]}, "run_times": {"this_property": ["HSE06 single point with band energies (12 atoms, 45 k-points, bands at 6 k-points, spin-polarised): 34 s on 16 vCPUs (AMD EPYC)."]}}